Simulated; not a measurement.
{"fragment": "Al(CH3)3", "formula": "AlC3H9", "covered_by": "N(CH3)2*, 6 in the cell, or 4.4 a nm²", "face": "γ-TiAl(110)", "about": "Part of a network of reactions for the thermal atomic layer deposition of TiAl on itself. The slab was cut from the crystal at rev-vdW-DF2's lattice (a = 2.808, c = 4.064 Å), and is 8.4 Å thick, with its lowest 57% of atoms held and Al outermost. Its indices are those of the usual four-atom cell, whose a is √2 times that one. In rev-vdW-DF2 it had the lowest surface energy, by only 1 to 3%, of 8 endings of 5 low-index faces that aren't polar, each in its smallest cell, at chemical potentials midway between those of the film's equilibria with its two neighbouring solids. In rev-vdW-DF2's tests of this slab with Cl, CO and an adatom, a finer k-mesh than the energies' moved an energy of adsorption by up to 0.02 eV (1.3%), a wider cell (where the site was the same) by 0.02 eV (1.4%), and more held layers by 0.09 eV (6.0%), where the percentages are of those energies' mean size. The film is taken to be this form of the crystal, though it may grow in another, or be amorphous. The clean slab has no moment in rev-vdW-DF2, but r²SCAN+rVV10 has a magnetic state that is 5 meV an atom lower, which isn't used.", "method": "Plane-wave PAW DFT in our DFT code. rev-vdW-DF2 made the structures and vibrations, from starts that learned potentials proposed, and r²SCAN+rVV10, optB88-vdW and RPBE are single points on those structures. optB88-vdW is close kin to rev-vdW-DF2, so their agreement shows little. RPBE has no dispersion, so it binds large fragments too weakly, to the slab and to each other. A star marks what is adsorbed. Energies are electronic, with no zero-point energy unless they say so. PET-MAD ran with D3 dispersion. The slab is Al48Ti36, with its lowest 48 atoms held, in a cell of 1.37 nm² by 30 Å, with a dipole correction. Its k-mesh is 2×2 shifted for structures and 3×3 for energies, which are extrapolated from a Gaussian smearing of 0.2 eV. Each energy had a search for lower electronic states. rev-vdW-DF2's also tested for a magnet, and the other methods have spin only where it found one. In a bond or a structure the slab's atoms are marked (s) and the layer's (l), and z is from the slab's highest atom under the layer alone. Atoms count as bonded within 1.22 times the sum of their covalent radii plus 0.1 Å, and hollows of different stacking aren't told apart. Wavenumbers are with the slab held still, so by the reduced mass the stretch of a bond to one of its atoms is too low, by up to about half where that atom is much the lighter. The layer is held still too, so the stretch of a heavy atom's bond to one of its light atoms can be several times too low. The layer's copies are spectators, and whatever the equation names is added to them. Every structure has that same count, which stay whole on the slab but are arranged anew, and its energy is taken against the layer alone, as its own search arranged it, which needn't be the lowest way. What is added can squeeze the spectators into the rest of a small cell, which can cost more than on a wide face at this coverage. Only a metal atom that is added, bare or in a complex, may bond to spectators, and not if one of its ligands is their like. Any other bond to one counts as another species, and so as another step. Whether such a layer would form, or last at a process's temperature, isn't tested here.", "the_layer_alone_in_rev-vdW-DF2": {"copies_by_their_bonds": {"N to 2 Al": 4, "N to 1 Al": 2}}, "known_errors": ["Against 9 binding energies of H, O and small molecules on Ru, Rh and Ir, derived from measurements, the mean absolute error was 0.33 eV (29% of the mean size) in rev-vdW-DF2, 0.49 (43%) in r²SCAN+rVV10, 0.33 (29%) in optB88-vdW and 0.29 (25%) in RPBE. In rev-vdW-DF2, all of them were too strong. RPBE's error is mostly that of NH₃ and two alkanes, which it binds too weakly or not at all. In rev-vdW-DF2, 7 differences between them of over 0.2 eV (0.61 on average) were 25% off, and 100% had the right sign. So rev-vdW-DF2 missed our pass mark (0.2 eV and 25%, with differences under 50% off and 85% right in sign). Trends between faces are barely tested. No measured case had a halogen, a precursor or a large ligand, or was on Mo or a compound.", "In all 26 whole reactions that were checked against tabulated enthalpies (of metal halides, carbonyls and RuO₄), all four methods put the way from the gaseous precursor to the film too far uphill, by a mean 1.6 to 1.9 eV a molecule (47% to 57% of the mean size). Their spread doesn't show this error, and how it's shared among the steps is unknown.", "That check is of clean faces. Among spectators only two values were checked, water's binding among O on Ru and CO's barrier to burning among O on Rh (with 0.44 of a layer, against the measured 0.5), and the mean absolute error was 0.18 eV (20% of the mean size) in rev-vdW-DF2, 0.33 (37%) in r²SCAN+rVV10, 0.18 (21%) in optB88-vdW and 0.27 (30%) in RPBE. These are too few for a pass.", "A lower arrangement may exist. A fragment that is no step's reactant has seldom had such a start.", "Of 161 random states and tops on covered faces, a search twice as long from another seed found one lower by over 0.1 eV for 29 (18%), by 1.12 eV at most, and only a higher one for 25. It found one for 1 of the 2 that had none.", "In 14 random cases with no spin in the narrower cells, VASP's r²SCAN+rVV10 gave the saddles' heights over their two ends within 0.008 eV of this program's on average (1.0% of their mean size), and 0.04 eV at worst."], "search": "The learned potential PET-MAD relaxed 56 starts, and then 48 changes to the lowest. The starts brought the free molecule down onto the layer or into a hole in it, or took its poses from the clean face, so a lower form may lie behind a barrier. Some were set aside, as it broke up (10 starts); a spectator broke up (2 starts); one of the slab's atoms left its site (2 starts). Another learned potential relaxed the lowest again. DFT relaxed 5 of the proposed structures.", "reaction": "Al(CH3)3(g) → Al(CH3)3*", "its_energy_eV": {"covered": {"rev-vdW-DF2": -0.44, "r²SCAN+rVV10": -0.5, "optB88-vdW": -0.59, "RPBE": 0.18, "range": "0.77 eV, 180% of their mean size (0.15 eV without RPBE)", "signs": "differ, but only by RPBE's"}, "clean": {"rev-vdW-DF2": -0.98, "r²SCAN+rVV10": -1.2, "optB88-vdW": -0.94, "RPBE": -0.14}}, "rise_from_the_clean_face_eV": {"rev-vdW-DF2": 0.54, "r²SCAN+rVV10": 0.7, "optB88-vdW": 0.35, "RPBE": 0.33, "range": "0.37 eV, 77% of their mean size (0.35 eV without RPBE)", "signs": "agree"}, "in_rev-vdW-DF2": {"bonded": "it lies clear of the slab", "bonded_on_the_clean_face": "Al to 4 Al and 1 Ti; C to 1 Al (×2)", "bonds_to_the_slab_Å": "none, and the nearest contact is 4.38 Å", "own_bonds_Å": {"Al1–C2": 1.98, "Al1–C6": 1.98, "Al1–C10": 1.97}, "bader_charge_e": -0.01, "bader_charges_e": {"Al1": 2.25, "C2": -0.71, "C6": -0.71, "C10": -0.71}, "work_function_eV": {"the_layer_alone": 3.45, "with_it": 3.69}, "wavenumbers_cm-1": "30 37 55 69 84 89 97 102 111 173 178 184 502 551 572 574 619 629 691 726 730 1174 1181 1185 1396 1399 1403 1404 1407 1408 2918 2919 2922 2978 2981 2984 2997 3000 3003", "to_the_nearest_spectators_Å": ["Al1–H(l) 2.23", "H5–H(l) 3.17", "Al1–H(l) 3.31"], "structure_Å": "Al1 0.00 0.00 5.32; C2 0.69 1.84 5.14; H3 -0.11 2.60 5.18; H4 1.42 2.08 5.93; H5 1.22 1.99 4.18; C6 -1.91 -0.38 4.95; H7 -2.55 0.17 5.67; H8 -2.15 -1.45 5.04; H9 -2.21 -0.04 3.95; C10 1.10 -1.35 6.24; H11 0.79 -2.38 6.00; H12 2.17 -1.26 5.99; H13 1.02 -1.24 7.33; H(l) 0.50 -0.69 3.26; H(l) 0.42 4.75 2.83; H(l) -0.93 1.42 2.48"}, "notes": ["Al(CH3)3* is bound differently on the clean face (Al to 4 Al and 1 Ti; C to 1 Al (×2)), so the two faces' values are of unlike states."], "doubts": ["Some of these results are doubtful; see the notes after them."], "notes_on_the_results": {"doubts": ["In rev-vdW-DF2 1 of 5 starts of Al(CH3)3* didn't stay as they were. The lowest of those became Al(CH3)* + 2 CH3*, 1.69 eV above the given state, which may be short-lived.", "On PET-MAD 12 of 56 starts of Al(CH3)3* broke up, so it may split where it reaches the slab, as most of those starts put it in a ready hole in the layer. Its state is only the lowest that stayed whole.", "In rev-vdW-DF2 2 of 5 starts of Al(CH3)3* on the clean face didn't stay as they were. The lowest of those became Al(CH3)* + 2 CH3*, 0.21 eV below the given state, which may be short-lived."]}, "run_times": ["a search for a fragment's layers with the learned potential PET-MAD (192 atoms): 5,707 s on 16 vCPUs (AMD EPYC).", "anneals by molecular dynamics, and relaxations with a learned potential, and not DFT (138 atoms): 104 s on one shared H100.", "relaxations with a learned potential, and not DFT, 2 runs (138 to 151 atoms): 2 s each on one shared H100.", "rev-vdW-DF2 relaxation of a slab in our DFT code, 9 runs (138 to 151 atoms): 102 to 438 s each on 16 vCPUs (AMD EPYC).", "rev-vdW-DF2 single point on a slab in our DFT code, with a search for lower electronic states, 6 runs (138 to 151 atoms): 31 to 531 s each on 16 vCPUs (AMD EPYC, Intel Xeon).", "a search for a fragment's poses with the learned potential PET-MAD (97 atoms): 925 s on 16 vCPUs (Intel Xeon).", "a search for a fragment's poses among spectators with the learned potential PET-MAD (151 atoms): 1,789 s on 16 vCPUs (Intel Xeon).", "r²SCAN+rVV10 single point on a slab in our DFT code, with a search for lower electronic states, 4 runs (138 to 151 atoms): 192 to 553 s each on 16 vCPUs (AMD EPYC, Intel Xeon).", "optB88-vdW single point on a slab in our DFT code, with a search for lower electronic states, 4 runs (138 to 151 atoms): 78 to 158 s each on 16 vCPUs (AMD EPYC, Intel Xeon).", "RPBE single point on a slab in our DFT code, with a search for lower electronic states, 4 runs (138 to 151 atoms): 44 to 122 s each on 16 vCPUs (AMD EPYC, Intel Xeon).", "rev-vdW-DF2 force constants of an adsorbate by finite differences in our DFT code, 3 runs (151 atoms): 447 to 537 s each on 16 vCPUs (AMD EPYC).", "rev-vdW-DF2 relaxation with a molecule's height held in our DFT code, with the learned potential PET-MAD choosing the steps, 2 runs (151 atoms): 122 to 378 s each on 16 vCPUs (AMD EPYC, Intel Xeon)."]}